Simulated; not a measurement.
{"formula": "Ca(VO)2(PO4)2·4H2O", "space_group": "P1", "property": "electric field gradients and quadrupole couplings", "method": {"name": "r²SCAN+U (U = 1 eV on V)", "program": "dft", "known_error": "In our tests on 74 crystals, none a known magnet or with a U, 83 quadrupole couplings lay typically 10% from the measured ones, but small ones can be far off, and in four salts with nearly degenerate d orbitals Fe's Mössbauer splittings were mostly 1.6 to 3 times too large."}, "notes": ["The gradients are for atoms at rest. Vzz is the tensor's principal value of largest size. A coupling is the size of eQVzz/h, for the isotope's tabulated quadrupole moment Q (Stone, IAEA, INDC(NDS)-0833, 2021). A site's number counts its element's sites in the structure's order.", "The gradients are those of the magnetic state, whose order, uneven filling of the orbitals or slight distortion can give a site a gradient or an asymmetry that the structure's symmetry forbids. Where it makes a site's atoms differ, the largest is given. An NQR line leaves out the hyperfine field of that order, which would split it.", "Our tests had no ²H. Where water or a CH₃, NH₃ or NH₄ group turns, a measured coupling is an average, and can be far smaller.", "The remaining notes are on the crystal's structure and ground state.", "r²SCAN+U can choose the wrong magnetic order, or give one to a crystal that really has none.", "A U can give moments to a compound with one d electron that really has none, as it does the metal SrVO₃, and VO₂, whose ions really pair."], "caution": "Some of these results are doubtful; see the notes after them.", "values": {"sites": {"Ca": {"Vzz_1e21_V_per_m2": -2.15, "asymmetry": 0.75, "isotope": "43Ca", "quadrupole_coupling_size_MHz": 2.12, "highest_NQR_line_MHz": 0.427}, "V1": {"Vzz_1e21_V_per_m2": 6.79, "asymmetry": 0.02, "Vzz_axis": "towards a neighbouring O", "isotope": "51V", "quadrupole_coupling_size_MHz": 8.53, "highest_NQR_line_MHz": 1.83}, "V2": {"Vzz_1e21_V_per_m2": 6.94, "asymmetry": 0.29, "Vzz_axis": "towards a neighbouring O", "isotope": "51V", "quadrupole_coupling_size_MHz": 8.72, "highest_NQR_line_MHz": 1.85}, "H1": {"Vzz_1e21_V_per_m2": 3.15, "asymmetry": 0.11, "isotope": "2H", "quadrupole_coupling_size_MHz": 0.218, "highest_NQR_line_MHz": 0.169}, "H2": {"Vzz_1e21_V_per_m2": 3.45, "asymmetry": 0.11, "isotope": "2H", "quadrupole_coupling_size_MHz": 0.239, "highest_NQR_line_MHz": 0.186}, "H3": {"Vzz_1e21_V_per_m2": 3.35, "asymmetry": 0.11, "isotope": "2H", "quadrupole_coupling_size_MHz": 0.232, "highest_NQR_line_MHz": 0.18}, "H4": {"Vzz_1e21_V_per_m2": 3.62, "asymmetry": 0.11, "isotope": "2H", "quadrupole_coupling_size_MHz": 0.25, "highest_NQR_line_MHz": 0.195}, "H5": {"Vzz_1e21_V_per_m2": 3.2, "asymmetry": 0.11, "isotope": "2H", "quadrupole_coupling_size_MHz": 0.221, "highest_NQR_line_MHz": 0.172}, "H6": {"Vzz_1e21_V_per_m2": 2.73, "asymmetry": 0.13, "isotope": "2H", "quadrupole_coupling_size_MHz": 0.189, "highest_NQR_line_MHz": 0.148}, "H7": {"Vzz_1e21_V_per_m2": 3.13, "asymmetry": 0.13, "isotope": "2H", "quadrupole_coupling_size_MHz": 0.216, "highest_NQR_line_MHz": 0.169}, "H8": {"Vzz_1e21_V_per_m2": 3.86, "asymmetry": 0.11, "isotope": "2H", "quadrupole_coupling_size_MHz": 0.266, "highest_NQR_line_MHz": 0.207}, "P1": {"Vzz_1e21_V_per_m2": -0.42, "asymmetry": 0.96}, "P2": {"Vzz_1e21_V_per_m2": -0.65, "asymmetry": 0.59}, "O1": {"Vzz_1e21_V_per_m2": 9.54, "asymmetry": 0.46, "isotope": "17O", "quadrupole_coupling_size_MHz": 5.9, "highest_NQR_line_MHz": 1.7}, "O2": {"Vzz_1e21_V_per_m2": -2.17, "asymmetry": 0.18, "isotope": "17O", "quadrupole_coupling_size_MHz": 1.34, "highest_NQR_line_MHz": 0.4}, "O3": {"Vzz_1e21_V_per_m2": -12.8, "asymmetry": 0.77, "isotope": "17O", "quadrupole_coupling_size_MHz": 7.92, "highest_NQR_line_MHz": 2.18}, "O4": {"Vzz_1e21_V_per_m2": 9.32, "asymmetry": 0.44, "isotope": "17O", "quadrupole_coupling_size_MHz": 5.77, "highest_NQR_line_MHz": 1.67}, "O5": {"Vzz_1e21_V_per_m2": -12.0, "asymmetry": 0.88, "isotope": "17O", "quadrupole_coupling_size_MHz": 7.45, "highest_NQR_line_MHz": 2.01}, "O6": {"Vzz_1e21_V_per_m2": 9.38, "asymmetry": 0.49, "isotope": "17O", "quadrupole_coupling_size_MHz": 5.81, "highest_NQR_line_MHz": 1.67}, "O7": {"Vzz_1e21_V_per_m2": 9.27, "asymmetry": 0.56, "isotope": "17O", "quadrupole_coupling_size_MHz": 5.74, "highest_NQR_line_MHz": 1.63}, "O8": {"Vzz_1e21_V_per_m2": -12.2, "asymmetry": 0.76, "isotope": "17O", "quadrupole_coupling_size_MHz": 7.55, "highest_NQR_line_MHz": 2.08}, "O9": {"Vzz_1e21_V_per_m2": 9.9, "asymmetry": 0.28, "isotope": "17O", "quadrupole_coupling_size_MHz": 6.13, "highest_NQR_line_MHz": 1.81}, "O10": {"Vzz_1e21_V_per_m2": 9.22, "asymmetry": 0.56, "isotope": "17O", "quadrupole_coupling_size_MHz": 5.71, "highest_NQR_line_MHz": 1.62}, "O11": {"Vzz_1e21_V_per_m2": -1.74, "asymmetry": 0.41, "isotope": "17O", "quadrupole_coupling_size_MHz": 1.08, "highest_NQR_line_MHz": 0.313}, "O12": {"Vzz_1e21_V_per_m2": -12.6, "asymmetry": 0.86, "isotope": "17O", "quadrupole_coupling_size_MHz": 7.81, "highest_NQR_line_MHz": 2.11}, "O13": {"Vzz_1e21_V_per_m2": 9.0, "asymmetry": 0.4, "isotope": "17O", "quadrupole_coupling_size_MHz": 5.57, "highest_NQR_line_MHz": 1.62}, "O14": {"Vzz_1e21_V_per_m2": 9.21, "asymmetry": 0.58, "isotope": "17O", "quadrupole_coupling_size_MHz": 5.7, "highest_NQR_line_MHz": 1.62}}}, "structure": {"cell": {"a": 6.343, "b": 6.34, "c": 6.599, "alpha": 107.06, "beta": 94.07, "gamma": 89.69}, "sites": [["Ca", "1a", -0.0139, -0.0087, -0.0114], ["V", "1a", 0.2022, 0.5293, 0.6233], ["V", "1a", 0.6919, 0.9619, 0.4438], ["H", "1a", 0.105, 0.5558, 0.0434], ["H", "1a", 0.2954, 0.7223, 0.1273], ["H", "1a", 0.3349, 0.213, 0.9181], ["H", "1a", 0.3435, 0.2817, 1.1697], ["H", "1a", 0.6017, 0.751, 0.9455], ["H", "1a", 0.5429, 0.9937, 0.0551], ["H", "1a", 0.8158, 0.4645, 0.1584], ["H", "1a", 0.832, 0.3973, 0.9085], ["P", "1a", 0.1925, 0.9972, 0.5222], ["P", "1a", 0.693, 0.4976, 0.5391], ["O", "1a", 0.1684, 0.8551, 0.6732], ["O", "1a", 0.196, 0.4569, 0.3707], ["O", "1a", 0.1979, 0.6583, 0.0023], ["O", "1a", 0.2219, 0.234, 0.6719], ["O", "1a", 0.3417, 0.1561, 0.0416], ["O", "1a", 0.381, 0.9239, 0.3871], ["O", "1a", 0.514, 0.5717, 0.691], ["O", "1a", 0.6488, 0.8797, 0.0658], ["O", "1a", 0.6643, 0.2572, 0.404], ["O", "1a", 0.702, 0.6322, 0.3789], ["O", "1a", 0.7367, 0.0217, 0.6969], ["O", "1a", 0.893, 0.3737, 0.0393], ["O", "1a", 0.8966, 0.5358, 0.6895], ["O", "1a", 0.9959, 0.9732, 0.3638]], "relaxed_in": "r²SCAN+U (U = 1 eV on V)", "starting_structure": "a measured one from the Crystallography Open Database"}, "ground_state": {"method": "r²SCAN+U", "program": "dft", "energy_above_hull_meV_per_atom": 0, "magnetic_order": "ferromagnetic", "kind_of_order_is_decided_in_this_method": false}, "notes_on_the_results": {"notes": ["By Löwdin's projections, V1's d orbitals hold 3.20 electrons, and dxy + dx²−y² − (dxz + dyz)/2 − dz² is +0.34, with z along the axis of Vzz; V2's d orbitals hold 3.18 electrons, and dxy + dx²−y² − (dxz + dyz)/2 − dz² is +0.36, with z along the axis of Vzz. These counts move charge from anions to cations, so they compare only between sites with like neighbours, and to about 0.03 electron. A positive imbalance makes Vzz more positive, but uneven p orbitals, which aren't counted, often outweigh it.", "Where the asymmetry is near 1, Vzz's sign and axis say little.", "The remaining notes are on the crystal's structure and ground state.", "The magnetic order is undecided, since the lowest states are too close to rank with confidence.", "The electrons with a U may settle in several states, and this is the lowest that a search found in this cell."]}, "run_times": {"this_property": ["r²SCAN+U single point with electric field gradients (27 atoms, 180 k-points, spin-polarised): 88 s on 16 vCPUs (AMD EPYC).", "r²SCAN+U single point (27 atoms, 180 k-points, spin-polarised): 2.0 min on 16 vCPUs (AMD EPYC).", "Together these used 55 vCPU-minutes."]}}